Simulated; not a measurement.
{"formula": "Sr3(PO4)2", "space_group": "R-3m", "property": "the elastic constants, and the bulk, shear and Young's moduli", "method": {"name": "small strains, starting from the crystal as relaxed in optB86b-vdW", "program": "VASP 6.6.1", "run_in": "optB86b-vdW", "as_run": ["VASP strained the relaxed crystal, in optB86b-vdW."], "in_general": "The cell is strained slightly along each independent direction, its atoms are relaxed, and the elastic constants are read from the stresses, in the ground state's own method and magnetic order. The moduli are Hill's means for a dense polycrystal at 0 K. They say how a perfect crystal gives at first, and nothing of when it yields or breaks. Our DFT code, VASP or ABINIT gives the forces and stresses, and our own scripts fit the constants to them. Outside our DFT code they also relax the atoms, and they correct VASP's stress for its cutoff."}, "notes": ["VASP strained the relaxed crystal, in optB86b-vdW."], "values": {"bulk_modulus_in_GPa": 95, "shear_modulus_in_GPa": 50, "Young's_modulus_in_GPa": 127}, "structure": {"cell": {"a": 5.389, "c": 19.831}, "sites": [["Sr", "3a", 0, 0, 0], ["Sr", "6c", 0, 0, 0.2065], ["P", "6c", 0, 0, 0.4068], ["O", "6c", 0, 0, 0.329], ["O", "18h", 0.1572, 0.8428, 0.5665]], "relaxed_in": "optB86b-vdW", "starting_structure": "a measured one from the Crystallography Open Database"}, "notes_on_the_results": {"notes": ["Elastic constants in GPa (atoms relaxed under strains of about 1%, x along a and y in the plane of a and b): C₁₁ = 157, C₁₂ = 63.1, C₁₃ = 54.6, C₃₃ = 202, C₄₄ = 47.1, C₁₄ = −9.8.", "A polycrystal, by Hill's mean: bulk modulus 95.3 GPa, shear modulus 49.7 GPa, Young's modulus 127 GPa, Poisson's ratio 0.28."]}, "run_times": {"this_calculation": ["The learned potential PET-OMat, finite-difference Hessian to precondition DFT's relaxation, 5 runs (13 atoms): 10 to 12 s each on 4 vCPUs (AMD EPYC), summing to 55 s.", "VASP, optB86b-vdW relaxation in a fixed cell for the elastic constants, 5 runs (13 atoms, 128 k-points): from 93 s (2 steps) to 12 min (4 steps) on 16 vCPUs, summing to 35 min.", "Together these used 9.5 vCPU-hours."]}}